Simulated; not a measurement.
{"formula": "MnGe3Cl8", "space_group": "P1", "property": "altermagnetism and spin splitting", "method": {"name": "r²SCAN+U+rVV10 (U = 1.7 eV on Mn)", "program": "dft", "known_error": "Its classing of a given order agreed with a second analysis for all 137 antiferromagnets in our tests, so it is as sure as the calculated order and structure."}, "notes": ["The remaining notes are on the crystal's structure and ground state.", "In our tests on five chlorides and bromides, the gap in r²SCAN with a U was up to 1.5 eV too narrow.", "r²SCAN+U+rVV10 can choose the wrong magnetic order, or give one to a crystal that really has none."], "caution": "The crystal's structure or ground state is in some doubt; see the notes after the results.", "values": {"is_altermagnet": false, "largest_spin_moment_within_a_sphere_μB": 4.46}, "structure": {"cell": {"a": 5.213, "b": 7.955, "c": 8.248, "alpha": 107.98, "beta": 95.92, "gamma": 103.91}, "sites": [["Mn", "1a", 0, 0, 0], ["Ge", "1a", 0.4349, 0.8954, 0.6212], ["Ge", "1a", 0.4729, 0.3353, 0.4261], ["Ge", "1a", 0.9953, 0.5604, 0.1867], ["Cl", "1a", 0.0594, 0.0922, 0.32], ["Cl", "1a", 0.1648, 0.3317, 1.0104], ["Cl", "1a", 0.2563, 0.5248, 0.5964], ["Cl", "1a", 0.438, 0.7625, 0.2809], ["Cl", "1a", 0.5007, 1.0056, 0.9677], ["Cl", "1a", 0.6127, 0.233, 0.6495], ["Cl", "1a", 0.8829, 0.8821, 0.6666], ["Cl", "1a", 0.8863, 0.663, 0.9597]], "relaxed_in": "r²SCAN+U+rVV10 (U = 1.7 eV on Mn)", "starting_structure": "a calculated one from the Alexandria database"}, "ground_state": {"method": "r²SCAN+U+rVV10", "program": "dft", "energy_above_hull_meV_per_atom": 47, "magnetic_order": "antiferromagnetic"}, "notes_on_the_results": {"notes": ["In the calculated order, spins are opposed in all of the Mn–Mn pairs at 5.21 Å. The real crystal's pattern can be another.", "It isn't an altermagnet, since a translation takes one spin's atoms to the other's, which makes the two spins' bands the same at every k-point. None of the orders that were searched is one.", "The remaining notes are on the crystal's structure and ground state.", "The crystal's relaxation moved far from the starting structure."]}}